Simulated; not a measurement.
{"formula": "Y5Ag4Zn", "space_group": "P4/mmm", "property": "relaxed structure and formation energy", "method": {"name": "r²SCAN", "program": "dft", "known_error": "On alloys and other crystals with few anions or none in our tests, it missed measured formation enthalpies by 0.05 eV per atom and volumes by 1.5% on average. Its competing phases and elements may have used any of our builds. Put on one zero, their energies agreed within 0.13 meV per atom in nine of ten, but about one magnetic run in fifty ended in another state."}, "notes": ["A learned potential took the relaxation's first steps, and DFT finished it. No distortion of lower symmetry was looked for, except any that an order of spins or orbitals brings, so the crystal may be unstable against one.", "The hull is built from a list of measured and predicted phases of these elements, in the same method. Most of those were relaxed by a learned potential and then loosely by DFT, which in a few left the potential's cell as it was.", "In our tests the cohesive energies of 22 transition metals missed by 0.4 eV per atom on average, and a compound carries its elements' errors in proportion.", "The states at the Fermi level are averaged over about 0.1 eV.", "A label such as Y1 counts that element's sites, in the structure's order.", "The formation energy is relative to hcp Y (ferromagnetic in r²SCAN, unlike the real metal; the moments lower that metal by about 40 meV per Y atom), fcc Ag and hcp Zn.", "Our list of phases has no other structure of this formula, so none was compared."], "structure": {"cell": {"a": 3.61, "c": 18.093}, "sites": [["Y", "1a", 0, 0, 0], ["Y", "2g", 0, 0, 0.2014], ["Y", "2g", 0, 0, 0.4033], ["Ag", "2h", 0.5, 0.5, 0.1003], ["Ag", "2h", 0.5, 0.5, 0.3033], ["Zn", "1d", 0.5, 0.5, 0.5]], "relaxed_in": "r²SCAN", "before_relaxation": {"source": "a calculated one from the Open Quantum Materials Database", "space_group": "P4/mmm", "cell": {"a": 3.634, "c": 18.155}, "sites": [["Y", "1a", 0, 0, 0], ["Y", "2g", 0, 0, 0.2019], ["Y", "2g", 0, 0, 0.4042], ["Ag", "2h", 0.5, 0.5, 0.1007], ["Ag", "2h", 0.5, 0.5, 0.3036], ["Zn", "1d", 0.5, 0.5, 0.5]]}}, "values": {"formation_energy_eV_per_atom": -0.338, "energy_above_hull_meV_per_atom": 0, "cohesive_energy_eV_per_atom": 3.69, "band_gap_eV": 0.0, "states_at_fermi_level_per_eV_per_atom": 0.6, "unenhanced_sommerfeld_coefficient_mJ_per_K2_per_mol_of_atoms": 1.42, "density_g_per_cm3": 6.63, "volume_Å3_per_atom": 23.58, "magnetic_order": "none", "dimensions_of_bonding": 3, "is_polar": false, "nearest_neighbours_Å": {"Y–Zn": 3.1, "Y–Ag": 3.13}, "neighbours": {"Y1": "8 Ag at 3.13 Å and 6 Y (4 at 3.61 and 2 at 3.64 Å)", "Y2": "8 Ag (4 at 3.14 and 4 at 3.15 Å) and 6 Y (4 at 3.61, 1 at 3.64 and 1 at 3.65 Å)", "Y3": "4 Zn at 3.10 Å, 4 Ag at 3.13 Å and 6 Y (1 at 3.50, 4 at 3.61 and 1 at 3.65 Å)", "Ag1": "8 Y (4 at 3.13 and 4 at 3.14 Å) and 6 Ag (4 at 3.61, 1 at 3.63 and 1 at 3.67 Å)", "Ag2": "8 Y (4 at 3.13 and 4 at 3.15 Å), 1 Zn at 3.56 Å and 5 Ag (4 at 3.61 and 1 at 3.67 Å)", "Zn": "8 Y at 3.10 Å and 2 Ag at 3.56 Å"}, "shortest_distances_of_other_pairs_Å": {"Zn–Zn": 3.61}, "lowest_mixture_of_other_formulas": [{"formula": "Y3Ag2Zn", "space_group": "P4/mmm", "share_of_atoms": 0.6, "formation_energy_eV_per_atom": -0.349, "structure_is_from": "Alexandria"}, {"formula": "YAg", "space_group": "Pm-3m", "share_of_atoms": 0.4, "formation_energy_eV_per_atom": -0.323, "structure_is_from": "the Materials Project"}], "energy_above_that_mixture_meV_per_atom": 0}, "notes_on_the_results": {"notes": ["The relaxed crystal is itself among the listed phases, one from OQMD.", "No lower state came from starting with parallel or opposed spins."]}, "run_times": {"relaxation_and_ground_state": ["The learned potential PET-MAD, first guess at the structure, which DFT may not use (10 atoms): 16 s on 4 vCPUs (AMD EPYC).", "r²SCAN single point, 13 runs: from 9 s (10 atoms, 162 k-points, light settings) to 31 s (20 atoms, 64 k-points, spin-polarised, light settings) on 4 vCPUs (AMD EPYC), summing to 3.9 min.", "r²SCAN single point (20 atoms, 81 k-points, spin-polarised, light settings): 12 s on 16 vCPUs (AMD EPYC).", "r²SCAN relaxation (10 atoms, 162 k-points, 4 steps): 10 s on 16 vCPUs (AMD EPYC).", "r²SCAN single point with band energies (10 atoms, 256 k-points, bands at 124 k-points): 14 s on 16 vCPUs (AMD EPYC).", "Together these used 26 vCPU-minutes."]}}